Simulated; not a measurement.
{"formula": "Cu2AuPSe4", "space_group": "I-42m", "property": "band gap under pressure", "method": {"name": "r²SCAN, from cells of slightly less and more volume with the shape and atoms relaxed, at 0 K", "program": "dft", "known_error": "In our tests of r²SCAN on nine mostly stiff crystals without moments, the gap's dE/d ln V was on average 1.0 eV from the measured one and its dE/dP 7 meV per GPa, though a soft crystal's error per GPa can be many times that."}, "notes": ["The remaining notes are on the crystal's structure and ground state.", "The ground state's two gaps alone don't show whether spin–orbit coupling has inverted the bands.", "r²SCAN puts Cu's and Ag's filled d levels too high, so such a compound's gap is typically 0.6 to 1.1 eV too narrow, and can close."], "caution": "Some of these results are doubtful; see the notes after them.", "values": {"gap_slope_with_pressure_meV_per_GPa": 43.7, "gap_slope_with_log_volume_eV": -3.08, "least_direct_gap_slope_with_log_volume_eV": -3.08, "hydrostatic_bulk_modulus_GPa": 70.5}, "structure": {"cell": {"a": 5.71, "c": 10.594}, "sites": [["Cu", "4d", 0, 0.5, 0.25], ["Au", "2a", 0, 0, 0], ["P", "2b", 0, 0, 0.5], ["Se", "8i", 0.2255, 0.2255, 0.3706]], "relaxed_in": "r²SCAN", "starting_structure": "a calculated one from the Alexandria database"}, "ground_state": {"method": "r²SCAN", "program": "dft", "energy_above_hull_meV_per_atom": 58, "band_gap_eV": 0.08, "band_gap_with_spin_orbit_eV": 0.06, "magnetic_order": "none"}, "notes_on_the_results": {"notes": ["With 1% less and more volume (steps of 0.01 in ln V), and the shape and atoms relaxed, the pressure changes by +0.72 and −0.69 GPa, which is a bulk modulus of 70.5 GPa. Each 1% of volume changes a by 0.28% and c by 0.44%.", "The r²SCAN gap changes by +31 meV when squeezed and by −30 meV when stretched, so dE/d ln V is −3.08 eV and dE/dP is 43.7 meV per GPa.", "The gap stays direct, so the least direct gap has nearly the same slope.", "Its elastic constants didn't settle whether the structure is mechanically stable, and these results are for it with its symmetry kept.", "Spin–orbit coupling may invert the bands, and these values, which leave it out, could then be far off."]}, "run_times": {"this_property": ["r²SCAN relaxation in a fixed cell, 7 runs (8 atoms, 600 k-points): from 9 s (1 step) to 19 s (3 steps) on 16 vCPUs (AMD EPYC), summing to 88 s.", "r²SCAN single point with band energies, 3 runs (8 atoms): from 18 s to 28 s (both of those: 245 k-points, bands at 114 k-points) on 4 vCPUs (AMD EPYC), summing to 69 s.", "Together these used 28 vCPU-minutes."]}}